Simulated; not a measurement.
{"series": "Single impacts of F on bare Si(100), with buckled dimers (p(2×2)), after adding 13.5 F per nm², along the normal, aimed at a point 0.1 Å from the highest Si atom", "what_changes": "the impact's energy", "about": "These values are gathered from the members' own records, and the series may have further members that aren't given here. A pair of members is compared in the methods that have both. The methods disagree on it if two put it in opposite orders, each by more than any stated margin, and it's otherwise too close to tell if one is within that margin. Signs are counted likewise. A percentage is null where the mean size is within the margin. Agreement between methods doesn't show that they're right.", "quantities": [{"quantity": "the projectile's greatest depth beneath the host's highest atom, in Å", "methods_and_checks": ["Each value is from one trajectory of a neutral atom into a slab at rest, by Born–Oppenheimer dynamics in VASP in the functional that is named. It hasn't been checked against measurements."], "members": [{"member": "5 eV", "note": "Its own record lists a doubt.", "r²SCAN": -0.51}, {"member": "25 eV", "r²SCAN": -1.06}]}, {"quantity": "the greatest kinetic energy of any of the slab's atoms, in eV", "methods_and_checks": ["Each value is from one trajectory of a neutral atom into a slab at rest, by Born–Oppenheimer dynamics in VASP in the functional that is named. It hasn't been checked against measurements."], "members": [{"member": "5 eV", "note": "Its own record lists a doubt.", "r²SCAN": 2.06}, {"member": "25 eV", "r²SCAN": 11.2}]}, {"quantity": "the potential energy at the step with the greatest force on the projectile, in eV", "methods_and_checks": ["Single points in VASP on structures from one r²SCAN trajectory for each member, counted from the slab at rest and the projectile far away. All the methods share those structures, and what an impact leaves is partly chance, so their agreement doesn't make a jump between members a trend. No such energy has been checked against a measurement."], "members": [{"member": "5 eV", "note": "Its own record lists a doubt.", "r²SCAN": 0.5, "r²SCAN+rVV10": 0.42, "PBEsol": 0.12, "RPBE": 1.08}, {"member": "25 eV", "r²SCAN": 14.93, "r²SCAN+rVV10": 14.86, "PBEsol": 14.4, "RPBE": 15.78}], "agreement": {"margin": 0.2, "all methods": {"on_each_member's_sign": {"agree": 1, "disagree": 0, "too_close_to_tell": 1}, "on_each_pair's_order": {"agree": 1, "disagree": 0}}, "r²SCAN+rVV10 against r²SCAN": {"on_each_member's_sign": {"agree": 2, "disagree": 0}, "on_each_pair's_order": {"agree": 1, "disagree": 0}, "mean_difference": -0.075, "mean_absolute_difference_as_percent_of_the_mean_size": 1.0, "mean_absolute_difference_in_changes_between_members_as_percent_of_their_mean_size": 0.1}, "PBEsol against r²SCAN": {"on_each_member's_sign": {"agree": 1, "disagree": 0, "too_close_to_tell": 1}, "on_each_pair's_order": {"agree": 1, "disagree": 0}, "mean_difference": -0.455, "mean_absolute_difference_as_percent_of_the_mean_size": 5.9, "mean_absolute_difference_in_changes_between_members_as_percent_of_their_mean_size": 1.0}, "RPBE against r²SCAN": {"on_each_member's_sign": {"agree": 2, "disagree": 0}, "on_each_pair's_order": {"agree": 1, "disagree": 0}, "mean_difference": 0.715, "mean_absolute_difference_as_percent_of_the_mean_size": 9.3, "mean_absolute_difference_in_changes_between_members_as_percent_of_their_mean_size": 1.9}}}, {"quantity": "the lasting energy of the relaxed slab and of all that left it, in eV", "methods_and_checks": ["Single points in VASP on structures from one r²SCAN trajectory for each member, counted from the slab at rest and the projectile far away. All the methods share those structures, and what an impact leaves is partly chance, so their agreement doesn't make a jump between members a trend. No such energy has been checked against a measurement. The periodic cells are small, which can change what leaves and the damage. Such cells were tested against much larger ones with Ar, on a learned potential. Where either cell lost an atom off its top, both lost as many in about 70%. The counts of broken bonds differed by 28% of their mean. Bonds are judged by distance."], "members": [{"member": "5 eV", "note": "One k-point couples the damage to its periodic images, so each method's value includes +0.00 eV, by which a shifted 2×2 mesh changes r²SCAN's on the same structures. Its own record lists a doubt.", "r²SCAN": -3.61, "r²SCAN+rVV10": -3.68, "PBEsol": -3.96, "RPBE": -3.19}, {"member": "25 eV", "note": "One k-point couples the damage to its periodic images, so each method's value includes +0.02 eV, by which a shifted 2×2 mesh changes r²SCAN's on the same structures.", "r²SCAN": 3.9, "r²SCAN+rVV10": 4.28, "PBEsol": 3.17, "RPBE": 2.53}], "agreement": {"margin": 0.3, "all methods": {"on_each_member's_sign": {"agree": 2, "disagree": 0}, "on_each_pair's_order": {"agree": 1, "disagree": 0}}, "r²SCAN+rVV10 against r²SCAN": {"on_each_member's_sign": {"agree": 2, "disagree": 0}, "on_each_pair's_order": {"agree": 1, "disagree": 0}, "mean_difference": 0.155, "mean_absolute_difference_as_percent_of_the_mean_size": 6.0, "mean_absolute_difference_in_changes_between_members_as_percent_of_their_mean_size": 6.0}, "PBEsol against r²SCAN": {"on_each_member's_sign": {"agree": 2, "disagree": 0}, "on_each_pair's_order": {"agree": 1, "disagree": 0}, "mean_difference": -0.54, "mean_absolute_difference_as_percent_of_the_mean_size": 14.4, "mean_absolute_difference_in_changes_between_members_as_percent_of_their_mean_size": 5.1}, "RPBE against r²SCAN": {"on_each_member's_sign": {"agree": 2, "disagree": 0}, "on_each_pair's_order": {"agree": 1, "disagree": 0}, "mean_difference": -0.475, "mean_absolute_difference_as_percent_of_the_mean_size": 23.8, "mean_absolute_difference_in_changes_between_members_as_percent_of_their_mean_size": 23.8}}}]}